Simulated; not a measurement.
{"formula": "EuPdSi3", "space_group": "I4mm", "property": "orbital make-up of the electronic states", "method": {"name": "r²SCAN, with Löwdin's projections of the states", "program": "our DFT code", "known_error": "In our tests on 61 crystals, our DFT code and VASP agreed within 0.05 eV on a centre and 1 point on a share nine times in ten, but another choice of orbitals often changes a share by 10 to 60% of itself, and typically moves a centre by 0.1 eV, or by 0.3 for an early metal's d and 0.7 for a metal's p."}, "notes": ["Our DFT code projects the states on free atoms' orbitals, made orthogonal by Löwdin's method, and our own script averages over energy, so counts and shares are approximate.", "A shell's centre is the mean energy of the middle 80% of its filled states, over all its element's atoms, and its marks are the means around their 10% and 90% points. Its count includes its share of the bonds, so a formally empty shell has one too.", "Energies are from the Fermi level, and states are counted down to −12 eV, or −17 for Eu 5d and Si 3p. A shell may have gaps between its marks, so its centre is a mean and needn't be a level. Weight in a distant band can pull a mark far out, and the centre too.", "Densities of states are of both spins, and are converged to about 5%, except beside narrow peaks and in dips. Those at the Fermi level are averaged over about 0.1 eV, so beside a steep edge they take in its tail.", "The rest of the states lies in shells that aren't named, such as most elements' outer s, or in no orbital, as between the atoms. Most metals' empty p shells aren't projected on, so their neighbours' counts and shares take in part of that weight.", "The d shell of Eu is wide enough to take in part of the neighbours' states, so its weight in the filled states and at the Fermi level can be too high.", "These states are calculated without spin–orbit coupling, which would split Eu 4f.", "The remaining notes are on the crystal's structure and ground state.", "r²SCAN puts Eu's filled 4f levels too high, which narrows the gap of a compound of divalent Eu or closes it, and its volume can be 5% too small. It also binds trivalent Eu too weakly, by about 0.6 eV for each Eu atom beyond its usual error, in our test against measurement.", "r²SCAN can choose the wrong magnetic order in a metal."], "caution": "The crystal's structure or ground state is in some doubt; see the notes after the results.", "structure": {"cell": {"a": 4.273, "c": 9.82}, "sites": [["Eu", "2a", 0, 0, 0], ["Pd", "2a", 0, 0, 0.3541], ["Si", "2a", 0, 0, 0.6007], ["Si", "4b", 0, 0.5, 0.2392]], "relaxed_in": "r²SCAN", "starting_structure": "a calculated one from the Alexandria database"}, "values": {"filled_shells": {"Eu 5d": {"electrons_per_atom": 1.9, "centre_eV": -3.81, "lower_mark_eV": -9.6, "upper_mark_eV": -0.8}, "Eu 4f": {"electrons_per_atom": 6.8, "centre_eV": -0.44, "lower_mark_eV": -0.7, "upper_mark_eV": -0.3}, "Pd 4d": {"electrons_per_atom": 9.2, "centre_eV": -4.55, "lower_mark_eV": -6.2, "upper_mark_eV": -2.6}, "Si 3p": {"electrons_per_atom": 2.7, "centre_eV": -3.93, "lower_mark_eV": -8.5, "upper_mark_eV": -1.0}}, "states_at_the_fermi_level_per_eV_per_atom": 0.45, "mean_states_per_eV_per_atom_in_ranges_from_the_fermi_level": {"−1.5 to 0 eV": 1.24, "−0.3 to 0 eV": 0.79, "0 to 0.3 eV": 0.37, "0 to 1.5 eV": 0.27}, "shares_at_the_fermi_level_percent": {"Eu 4f": 35, "Si 3p": 34, "Eu 5d": 11, "Pd 4d": 7, "the rest": 13}, "states_at_the_fermi_level_per_eV_per_atom_of_its_element": {"Eu 5d": 0.24, "Eu 4f": 0.79, "Pd 4d": 0.15, "Si 3p": 0.26}}, "ground_state": {"method": "r²SCAN", "program": "our DFT code", "energy_above_hull_meV_per_atom": 7, "magnetic_order": "antiferromagnetic", "kind_of_order_is_decided_in_this_method": false}, "notes_on_the_results": {"notes": ["Within 1.5 eV of the Fermi level the density of states, per eV and atom and averaged over about 0.1 eV, is highest (4.84) at −0.45 eV. It stays above half of that from −0.58 to −0.33 eV. Within 1.5 eV of the Fermi level it is lowest (0.20) at +1.35 eV.", "The remaining notes are on the crystal's structure and ground state.", "The magnetic order is undecided, since the lowest states are too close to rank with confidence."]}, "run_times": {"this_property": ["Our DFT code, r²SCAN single point with density of states (10 atoms, 294 k-points, 1,859-point k-mesh for the density of states, spin-polarised): 97 s on 16 vCPUs (Intel Xeon)."]}}